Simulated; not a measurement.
{"formula": "Hf3VIr12", "space_group": "P4/mmm", "property": "electric field gradients and quadrupole couplings", "method": {"name": "r²SCAN", "program": "dft", "known_error": "These runs use's own PAW data, which differ from the ground state's."}, "notes": ["The gradients are for atoms at rest. Vzz is the tensor's principal value of largest size. A coupling is the size of eQVzz/h, for the isotope's tabulated quadrupole moment Q (Stone, IAEA, INDC(NDS)-0833, 2021). A site's number counts its element's sites in the structure's order.", "Spin–orbit coupling is left out, which can move the gradients at and beside Hf and Ir. In our tests it moved some heavy elements' by next to nothing, and Bi's in Bi₂Se₃ by over half."], "caution": "Some of these results are doubtful; see the notes after them.", "values": {"sites": {"Hf1": {"Vzz_1e21_V_per_m2": null}, "Hf2": {"Vzz_1e21_V_per_m2": 0.7, "asymmetry": 0.0, "isotope": "177Hf", "quadrupole_coupling_size_MHz": 57.1, "highest_NQR_line_MHz": 12.2}, "V": {"Vzz_1e21_V_per_m2": -0.35, "asymmetry": 0.0, "isotope": "51V", "quadrupole_coupling_size_MHz": 0.436, "highest_NQR_line_MHz": 0.093}, "Ir1": {"Vzz_1e21_V_per_m2": -4.84, "asymmetry": 0.0, "Vzz_axis": "along c", "isotope": "191Ir", "quadrupole_coupling_size_MHz": 95.5, "highest_NQR_line_MHz": 47.7}, "Ir2": {"Vzz_1e21_V_per_m2": -2.15, "asymmetry": 0.0, "Vzz_axis": "along c", "isotope": "191Ir", "quadrupole_coupling_size_MHz": 42.4, "highest_NQR_line_MHz": 21.2}, "Ir3": {"Vzz_1e21_V_per_m2": -4.83, "asymmetry": 0.0, "Vzz_axis": "along c", "isotope": "191Ir", "quadrupole_coupling_size_MHz": 95.4, "highest_NQR_line_MHz": 47.7}, "Ir4": {"Vzz_1e21_V_per_m2": -3.23, "asymmetry": 0.33, "Vzz_axis": "at right angles to c", "isotope": "191Ir", "quadrupole_coupling_size_MHz": 63.7, "highest_NQR_line_MHz": 32.4}, "Ir5": {"Vzz_1e21_V_per_m2": -3.63, "asymmetry": 0.26, "Vzz_axis": "at right angles to c", "isotope": "191Ir", "quadrupole_coupling_size_MHz": 71.6, "highest_NQR_line_MHz": 36.2}}}, "structure": {"cell": {"a": 3.908, "c": 15.658}, "sites": [["Hf", "1a", 0, 0, 0], ["Hf", "2g", 0, 0, 0.2525], ["V", "1b", 0, 0, 0.5], ["Ir", "1c", 0.5, 0.5, 0], ["Ir", "1d", 0.5, 0.5, 0.5], ["Ir", "2h", 0.5, 0.5, 0.2542], ["Ir", "4i", 0, 0.5, 0.1273], ["Ir", "4i", 0, 0.5, 0.3833]], "relaxed_in": "r²SCAN", "starting_structure": "a guess, made by putting other elements into another crystal's structure, and relaxing or resizing it with learned potentials"}, "ground_state": {"method": "r²SCAN", "program": "dft", "energy_above_hull_meV_per_atom": 1, "magnetic_order": "none"}, "notes_on_the_results": {"notes": ["In 10²¹ V/m², Vzz comes out as +0.41 (asymmetry 0.00) at Hf1. That isn't given as a value, since it changes much with the k-points.", "At Ir1, a coarser mesh of k-points changes the gradient by 16%.", "At Ir2, a coarser mesh of k-points changes the gradient by 19%.", "At Ir3, a coarser mesh of k-points changes the gradient by 14%.", "At Ir4, a coarser mesh of k-points changes the gradient by 23%.", "At Ir5, a coarser mesh of k-points changes the gradient by 15%.", "By Löwdin's projections in the DFT code, Ir1's d orbitals hold 7.92 electrons, and dxy + dx²−y² − (dxz + dyz)/2 − dz² is +0.08, with z along the axis of Vzz; Ir3's d orbitals hold 7.93 electrons, and dxy + dx²−y² − (dxz + dyz)/2 − dz² is +0.09, with z along the axis of Vzz; Ir5's d orbitals hold 7.90 electrons, and dxy + dx²−y² − (dxz + dyz)/2 − dz² is +0.07, with z along the axis of Vzz. These counts move charge from anions to cations, so they compare only between sites with like neighbours, and to about 0.03 electron. A positive imbalance makes Vzz more positive, but uneven p orbitals, which aren't counted, often outweigh it.", "The gradient at Ir1, Ir2, Ir3, Ir4 and Ir5 is less sure than the known error says.", "At Hf2 and V, a coarser mesh of k-points may change the gradient by up to a quarter, or by 0.04 × 10²¹ V/m² where it is small."]}, "run_times": {"this_property": ["r²SCAN single point with electric field gradients (16 atoms, 768 k-points): 3.0 min on 4 vCPUs (Intel Xeon).", "r²SCAN single point with electric field gradients on a coarser k-mesh as a check (16 atoms, 392 k-points): 53 s on 4 vCPUs (Intel Xeon).", "r²SCAN single point (16 atoms, 864 k-points): 22 s on 16 vCPUs (AMD EPYC).", "Together these used 21 vCPU-minutes."]}}